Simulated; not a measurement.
{"formula": "BaSrOTe", "space_group": "P4/nmm", "property": "orbital make-up of the electronic states", "method": {"name": "r²SCAN+rVV10, with Löwdin's projections of the states", "program": "our DFT code", "known_error": "In our tests on 61 crystals, our DFT code and VASP agreed within 0.05 eV on a centre and 1 point on a share nine times in ten, but another choice of orbitals often changes a share by 10 to 60% of itself, and typically moves a centre by 0.1 eV, or by 0.3 for an early metal's d and 0.7 for a metal's p."}, "notes": ["Our DFT code projects the states on free atoms' orbitals, made orthogonal by Löwdin's method, and our own script averages over energy, so counts and shares are approximate.", "A shell's centre is the mean energy of the middle 80% of its filled states, over all its element's atoms, and its marks are the means around their 10% and 90% points. Its count includes its share of the bonds, so a formally empty shell has one too.", "What a shell has below the lowest energy that is counted, as in the 2s bands of N, O and F, is left out, so its count can be short.", "Energies are from the valence-band top, and states are counted down to −12 eV, or −17 for Ba 5p and Te 5s. A shell may have gaps between its marks, so its centre is a mean and needn't be a level. Weight in a distant band can pull a mark far out, and the centre too.", "The shares of the highest filled and the lowest empty state are means over any states that are degenerate with them. Those within 0.3 eV can differ, since a flatter band nearby can outweigh that state.", "The rest of the states lies in shells that aren't named, such as most elements' outer s, or in no orbital, as between the atoms. Most metals' empty p shells aren't projected on, so their neighbours' counts and shares take in part of that weight.", "The empty d shells of Ba and Sr are projected on for the shares, and not for the counts.", "The d shells of Ba and Sr are wide enough to take in part of the neighbours' states, so their weight in the filled states can be too high.", "These states are calculated without spin–orbit coupling, which would split Ba 5p and Te 5p.", "The remaining notes are on the crystal's structure and ground state.", "The gap in r²SCAN+rVV10 is typically 20 to 30% too narrow, by our tests.", "With spin–orbit coupling a gap in r²SCAN+rVV10 is usually too narrow, so it needn't be nearer the real one than the gap without."], "structure": {"origin_choice": 2, "cell": {"a": 4.876, "c": 9.832}, "sites": [["Ba", "2c", 0.25, 0.25, 0.3284], ["Sr", "2a", 0.75, 0.25, 0], ["O", "2c", 0.25, 0.25, 0.0764], ["Te", "2c", 0.25, 0.25, 0.706]], "relaxed_in": "r²SCAN+rVV10", "starting_structure": "a calculated one from the Open Quantum Materials Database"}, "values": {"filled_shells": {"Ba 5p": {"electrons_per_atom": 5.9, "centre_eV": -11.96, "lower_mark_eV": -12.3, "upper_mark_eV": -11.2}, "O 2p": {"electrons_per_atom": 5.4, "centre_eV": -1.51, "lower_mark_eV": -2.2, "upper_mark_eV": -0.6}, "Te 5s": {"electrons_per_atom": 1.8, "centre_eV": -9.31, "lower_mark_eV": -10.4, "upper_mark_eV": -9.1}, "Te 5p": {"electrons_per_atom": 5.3, "centre_eV": -0.98, "lower_mark_eV": -1.9, "upper_mark_eV": -0.4}}, "shares_within_0.3_eV_of_the_valence_band_top_percent": {"Te 5p": 57, "O 2p": 33, "Ba 5d": 4, "Sr 4d": 2, "the rest": 3}, "shares_within_0.3_eV_of_the_conduction_band_bottom_percent": {"Ba 5d": 85, "Sr 4d": 8, "Te 5p": 3, "the rest": 4}, "shares_of_the_highest_filled_state_percent": {"Te 5p": 56, "O 2p": 39, "Ba 5d": 1, "Sr 4d": 1, "the rest": 3}, "shares_of_the_lowest_empty_state_percent": {"Ba 5d": 85, "Sr 4d": 10, "the rest": 4}}, "ground_state": {"method": "r²SCAN+rVV10", "program": "our DFT code", "energy_above_hull_meV_per_atom": 46, "magnetic_order": "none"}, "notes_on_the_results": {"notes": ["The highest energy at which Ba 5p holds most of the states is −11.61 eV, and the next band begins 1.90 eV above that."]}, "run_times": {"this_property": ["Our DFT code, r²SCAN+rVV10 single point with density of states, 2 runs (8 atoms, 75 k-points, 864-point k-mesh for the density of states): 13 to 15 s each on 16 vCPUs (AMD EPYC).", "Of these, the runs added for the analysis of the shells (methods run: r²SCAN+rVV10) used 3.5 vCPU-minutes.", "Of these, the runs added for the analysis of the band edges (methods run: r²SCAN+rVV10) used 4.0 vCPU-minutes.", "A calculation may also rest on runs that weren't added for it."]}}